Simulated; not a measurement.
{"formula": "Pd2AuZn9", "space_group": "P4/mmm", "property": "plasma frequency and Fermi velocity", "method": {"name": "r²SCAN", "program": "The DFT code and BoltzTraP2 26.3.1", "known_error": "In our tests on 28 metals, its plasma frequencies missed the measured ones by 13% in the median and were mostly too high, most of all in the magnets Fe and FeSn, at 1.7 and 2.6 times the measured."}, "notes": ["BoltzTraP2 interpolated the bands from 1944 irreducible k-points. The sums over the Fermi surface are at 300 K, without spin–orbit coupling. The plasma frequency is Drude's, unscreened. All electrons are taken to have one mean free path λ, which isn't calculated. Correlations that make electrons heavier are left out."], "structure": {"cell": {"a": 3.876, "c": 11.324}, "sites": [["Pd", "2g", 0, 0, 0.3378], ["Au", "1a", 0, 0, 0], ["Zn", "1c", 0.5, 0.5, 0], ["Zn", "2e", 0, 0.5, 0.5], ["Zn", "2h", 0.5, 0.5, 0.335], ["Zn", "4i", 0, 0.5, 0.1726]], "relaxed_in": "r²SCAN", "starting_structure": "a calculated one from the Alexandria database"}, "values": {"plasma_frequency_eV": 8.17, "rms_fermi_velocity_1e5_m_per_s": 12.1, "resistivity_times_mean_free_path_1e-16_ohm_m2": 9.15, "lowest_plasma_frequency_eV": 7.94, "highest_plasma_frequency_eV": 8.28, "resistivity_times_mean_free_path_along_best_axis_1e-16_ohm_m2": 8.99, "resistivity_times_mean_free_path_along_worst_axis_1e-16_ohm_m2": 9.49}, "ground_state": {"method": "r²SCAN", "program": "dft", "energy_above_hull_meV_per_atom": 28, "magnetic_order": "none"}, "notes_on_the_results": {"notes": ["The plasma frequency is 8.28 eV in the ab plane and 7.94 along c, with a root mean square of 8.17. On their own k-mesh, these sums have 0.25 states per eV and atom at the Fermi level.", "The resistivity times λ is 8.99 × 10⁻¹⁶ Ω m² in the ab plane and 9.49 along c, with a harmonic mean of 9.15."]}, "run_times": {"this_property": ["r²SCAN single point with band energies (12 atoms, 256 k-points, bands at 56 k-points): 25 s on 4 vCPUs (AMD EPYC).", "r²SCAN single point with band energies, 9 runs (12 atoms, 256 k-points): from 10 s (bands at 126 k-points) to 34 s (bands at 320 k-points) on 16 vCPUs (AMD EPYC), summing to 3.4 min.", "BoltzTraP2, band interpolation and Boltzmann transport, 5 runs (12 atoms, 6 bands): from 15 s (56 irreducible k-points) to 69 s (1,944 irreducible k-points) on 4 vCPUs (AMD EPYC), summing to 2.8 min.", "Together these used 68 vCPU-minutes."]}}